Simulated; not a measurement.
{"formula": "ScVO2(SeO3)2", "space_group": "P2_1/c", "property": "point defect", "of": {"defect": "interstitial V"}, "method": {"name": "DD-RSH-CAM supercell at one k-point, with the atoms held where r²SCAN left them after a search in PBEsol, and corrected for its size", "program": "VASP 6.6.1, with our DFT code for the band gap and the permittivities, and pydefect 0.10.1 for the correction"}, "notes": ["Charges from +5 to −1 were calculated, in a supercell of 96 atoms whose images lie 9.2 Å apart. There, at one mean-value k-point, away from Γ, VASP relaxed 35 defect structures with PBEsol, and then, with r²SCAN, the best at each charge that the defect held. A relaxation stops, often at its first step in the second functional, once it is predicted to gain under 4 meV more in the first or 8 meV in the second, and that gain is counted. One that runs out of steps may have up to 50 meV left. The size correction (after Kumagai and Oba) uses a static permittivity of 7.0 to 10.4 by axis.", "Where V has a partly filled d or f shell, its levels are less sure, since its structures and spins come from semilocal functionals, and a hybrid too can misplace such a shell.", "Only its likeliest places were calculated, so a lower one may have been missed. Only the nearest neighbours are listed, so longer bonds may be left out.", "The remaining notes are on the crystal's structure and ground state.", "A real form can lie above another if it is made at high pressure or temperature. DFT can also misrank two forms, as r²SCAN puts rutile above anatase, and hcp Co above bcc.", "In our tests on thirteen oxides of pentavalent V, the gap in r²SCAN was from 13% narrower than the measured one to 30% wider, and more often wider."], "caution": "Some of these results are doubtful; see the notes after them.", "structure": {"cell": {"a": 6.621, "b": 15.919, "c": 6.683, "beta": 92.87}, "sites": [["Sc", "4e", 0.0584, 0.1983, 0.3555], ["V", "4e", 0.3314, 0.0166, 0.3152], ["Se", "4e", 0.0417, 0.1049, 0.851], ["Se", "4e", 0.4338, 0.684, 0.9731], ["O", "4e", 0.0247, 0.1766, 0.0361], ["O", "4e", 0.07, 0.1818, 0.6776], ["O", "4e", 0.1205, 0.0688, 0.3676], ["O", "4e", 0.2088, 0.5809, 0.6926], ["O", "4e", 0.2511, 0.6836, 0.1374], ["O", "4e", 0.37, 0.2177, 0.3828], ["O", "4e", 0.4242, 0.0618, 0.1301], ["O", "4e", 0.4956, 0.5723, 0.9694]], "relaxed_in": "r²SCAN", "starting_structure": "a measured one from the Crystallography Open Database"}, "values": {"host_band_gap_eV": 5.75, "stable_charges": [4, 2, -1], "transition_levels": [{"charges": "+4/+2", "above_valence_band_eV": 1.07, "below_conduction_band_eV": 4.68}, {"charges": "+2/-1", "above_valence_band_eV": 3.3, "below_conduction_band_eV": 2.45}]}, "ground_state": {"method": "r²SCAN", "program": "our DFT code", "energy_above_hull_meV_per_atom": 7, "magnetic_order": "none"}, "notes_on_the_results": {"notes": ["VASP then ran DD-RSH-CAM on seven of the defect's structures and on the perfect cell, with the atoms held. Those are the states that were stable in r²SCAN or might become so, with any other spin that lay lowest in PBEsol but that neither of the two could hold, and the hybrid hasn't tested any other charge. The valence-band top is the perfect cell's highest level, moved by r²SCAN's step from its k-point to the true top, and the gap of 5.7 eV is DD-RSH-CAM's by our DFT code. DD-RSH-CAM's share of exact exchange falls from 100% at short range to 28% at long range, which is the inverse of the crystal's electronic permittivity, and is half way between at 0.4 Å. Where a band edge is made of d levels whose shell isn't full, DD-RSH-CAM's gap can be far too wide: by 1 to 3 eV in the monoxides from MnO to NiO (Liu et al., 2020, J. Phys.: Condens. Matter 32, 015502). In our tests it is 0.7 eV too wide in TiO₂, whose shell is empty, and in LiCoO₂, whose cobalt has no moment, it is 6.5 eV where HSE06 gives 4.2.", "As the Fermi level rises through the gap, the defect's charge goes from +4 to +2, then −1. (+4/+2) lies 1.07 eV above the valence-band top and 4.68 eV below the conduction-band bottom. It takes more than one electron at once (negative U), and there the charge +3 lies 0.91 eV higher. (+2/−1) lies 3.30 eV above the valence-band top and 2.45 eV below the conduction-band bottom. It takes more than one electron at once (negative U), and there the charge +1 lies 1.99 eV higher and 0 lies 3.07 eV higher.", "Counting from the valence-band top, the study from r²SCAN's energies, in HSE06's gap of 4.0 eV, has (+5/+4) at 0.52 eV; (+4/+3) at 1.10 eV; (+3/+2) at 1.24 eV; (+2/+1) at 2.53 eV; (+1/0) at 2.62 eV; (0/−1) at 2.87 eV. That puts (+5/+4) 3.44 eV, (+4/+3) 2.85 eV, (+3/+2) 2.72 eV, (+2/+1) 1.42 eV, (+1/0) 1.34 eV and (0/−1) 1.09 eV below HSE06's conduction-band bottom.", "At a charge of +4, with one unpaired electron and 87% of the atoms' spin on one V, it has 4 O at 1.67 to 1.87 Å, and one Se atom has moved 1.1 Å away from it. At a charge of +2, with three unpaired electrons and 82% of the atoms' spin on three V, it has 4 O at 1.71 to 2.05 Å, and one O atom has moved 1.8 Å towards it. At a charge of −1, with four unpaired electrons and 79% of the atoms' spin on four V, it has 4 O at 1.75 to 2.08 Å, and one O atom has moved 1.7 Å towards it.", "At a charge of +5, DD-RSH-CAM leaves a force of 2.7 eV/Å, net of any in the perfect cell, on an atom of a localised state that misses being stable by 0.25 eV, so that state might gain up to some tenths of an eV by relaxing.", "In r²SCAN another spin lay about as low at a charge of +1 and −1. The hybrid may not have been run with that spin, so such a charge may be more stable than it seems here.", "The remaining notes are on the crystal's structure and ground state.", "The crystal lies 7 meV per atom above another structure of this formula, a measured one (COD 4336278) in space group P2_1/c too but with its atoms arranged differently."], "on_the_method": {"known_error": "This sort of defect wasn't checked systematically, but donors' levels deeper than 0.1 eV were 0.4 eV from measured ones on average, and anion vacancies' 0.2 eV."}}, "run_times": {"this_property": ["Our DFT code, r²SCAN DFPT permittivity and Born charges with their ground state (48 atoms, 24 k-points, further k-points of its own for the field's response): 56 s on 16 vCPUs (AMD EPYC).", "Our DFT code, RPA@r²SCAN dielectric matrix at one q-point with its ground state (48 atoms, 2 k-points, 2,935 empty bands, 100 eV screening cutoff): 4.7 min on 16 vCPUs (AMD EPYC).", "Our DFT code, DD-RSH-CAM single point (48 atoms, 16 k-points): 8.1 min on 32 vCPUs (AMD EPYC).", "Our DFT code, DD-RSH-CAM's screened stand-in single point with band energies (48 atoms, 16 k-points, bands at 1 k-point): 9.7 min on 32 vCPUs (AMD EPYC).", "Our DFT code, r²SCAN single point (48 atoms, 16 k-points): 14 s on 16 vCPUs (AMD EPYC).", "Our DFT code, HSE06 single point with band energies (48 atoms, 16 k-points, bands at 1 k-point): 7.8 min on 32 vCPUs (AMD EPYC).", "Our DFT code, r²SCAN single point with band energies (48 atoms, 30 k-points, bands at 4 k-points): 20 s on 16 vCPUs (AMD EPYC).", "Our DFT code, r²SCAN DFPT Γ-point phonons, permittivity and Born charges with their ground state (48 atoms, 24 k-points, further k-points of its own for the field's response): 5.2 min on 16 vCPUs (AMD EPYC).", "pydefect, finite-size charge corrections, 47 runs: 2 to 4 s each on 4 vCPUs, summing to 2.1 min.", "Its runs, timed or not, include those on the perfect crystal, and the semilocal search for the defect's structures."]}}